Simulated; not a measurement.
{"formula": "TeSe2", "space_group": "R-3m", "property": "Seebeck coefficient against doping and temperature", "of": {"carriers": "holes"}, "method": {"name": "Boltzmann equation at a constant relaxation time, on r²SCAN's bands with spin–orbit coupling and without rVV10", "program": "The DFT code and BoltzTraP2 26.3.1", "known_error": "In our tests on 18 doped crystals with gaps under 1 eV in r²SCAN, it missed 76 measured coefficients by 24 μV/K in the median, and nine in ten by under 100."}, "notes": ["BoltzTraP2 interpolated the bands from 367 k-points that symmetry leaves distinct, and misses further points near the edges by about 1 meV.", "The undoped values hang on the gap, and the coefficient above all on the assumption that electrons and holes have the same relaxation time.", "Each mass is that of one parabolic band with as many holes and the same conductivity or Seebeck coefficient. Those are of the holes alone, and count the undoped crystal's own among them.", "The values without an axis are for grains of all orientations side by side.", "While one sign of carrier conducts, the coefficient depends on how the relaxation time changes with energy, and not on its length. The second set of values has scattering in proportion to the density of states, which in doped crystals missed measurements by more, nearly always falling short, and sometimes had the wrong sign.", "The highest power factor is sought among the dopings of 10¹⁷ to 10²¹ per cm³ that give the coefficient the carriers' own sign, and leave the Fermi level within 0.5 eV of the gap.", "Doping only moves the Fermi level in the static crystal's bands, which is crude at 10²¹ per cm³. Phonon drag and polarons are left out, and whether the crystal can be so doped or so heated isn't calculated."], "caution": "Some of these results are doubtful; see the notes after them.", "values": {"net_doping_per_cm3": [1e+18, 1e+19, 1e+20, 1e+21], "seebeck_coefficient_microvolt_per_K": {"300 K": [172, 376, 191, 44], "600 K": [-39, 103, 247, 88], "900 K": [-26, 12, 222, 126]}, "seebeck_coefficient_with_scattering_by_density_of_states_microvolt_per_K": {"300 K": [-308, 99, 171, 25], "600 K": [-151, -175, 41, 53], "900 K": [-106, -114, -102, 69]}, "seebeck_coefficient_by_axis_microvolt_per_K": {"a": {"300 K": [126, 373, 191, 45], "600 K": [-69, 65, 245, 91], "900 K": [-56, -20, 208, 132]}, "c": {"300 K": [349, 382, 191, 42], "600 K": [142, 263, 252, 80], "900 K": [160, 195, 264, 110]}}, "conductivity_over_relaxation_time_1e18_per_ohm_m_s": {"300 K": [0.096, 0.47, 4.5, 39], "600 K": [1.2, 1.1, 4.3, 38], "900 K": [3.2, 3.1, 4.8, 36]}, "conductivity_over_relaxation_time_by_axis_1e18_per_ohm_m_s": {"a": {"300 K": [0.11, 0.51, 4.9, 43], "600 K": [1.5, 1.3, 4.8, 42], "900 K": [4.1, 3.9, 5.5, 41]}, "c": {"300 K": [0.06, 0.38, 3.7, 32], "600 K": [0.51, 0.63, 3.5, 30], "900 K": [1.3, 1.4, 3.5, 27]}}, "undoped_seebeck_coefficient_microvolt_per_K": {"300 K": -115, "600 K": -53, "900 K": -30}, "undoped_seebeck_coefficient_with_scattering_by_density_of_states_microvolt_per_K": {"300 K": -266, "600 K": -147, "900 K": -105}, "undoped_seebeck_coefficient_by_axis_microvolt_per_K": {"a": {"300 K": -147, "600 K": -82, "900 K": -59}, "c": {"300 K": 66, "600 K": 123, "900 K": 155}}, "undoped_conductivity_over_relaxation_time_1e18_per_ohm_m_s": {"300 K": 0.11, "600 K": 1.2, "900 K": 3.2}, "undoped_conductivity_over_relaxation_time_by_axis_1e18_per_ohm_m_s": {"a": {"300 K": 0.14, "600 K": 1.5, "900 K": 4.1}, "c": {"300 K": 0.051, "600 K": 0.5, "900 K": 1.3}}, "undoped_carriers_of_each_sign_per_cm3": {"300 K": 5.3e+17, "600 K": 6.7e+18, "900 K": 2.3e+19}, "fermi_level_below_the_valence_band_top_eV": {"300 K": [-0.11, -0.06, 0.01, 0.18], "600 K": [-0.18, -0.14, -0.03, 0.17], "900 K": [-0.22, -0.2, -0.09, 0.15]}, "conductivity_mass_in_electron_masses": {"300 K": [0.61, 0.61, 0.62, 0.72], "600 K": [0.65, 0.66, 0.66, 0.74], "900 K": [0.7, 0.7, 0.71, 0.78]}, "seebeck_mass_in_electron_masses": {"300 K": [2.0, 2.0, 1.9, 1.5], "600 K": [1.7, 1.7, 1.7, 1.6], "900 K": [1.7, 1.7, 1.6, 1.6]}, "highest_power_factor_over_relaxation_time_1e10_W_per_m_K2_s": {"300 K": 17, "600 K": 35, "900 K": 58}, "doping_at_that_power_factor_per_cm3": {"300 K": 1e+20, "600 K": 3e+20, "900 K": 8e+20}, "seebeck_coefficient_at_that_power_factor_microvolt_per_K": {"300 K": 166, "600 K": 158, "900 K": 141}, "gap_of_these_bands_eV": 0.17}, "structure": {"cell": {"a": 3.92, "c": 20.69}, "sites": [["Te", "3a", 0, 0, 0], ["Se", "6c", 0, 0, 0.4141]], "relaxed_in": "r²SCAN+rVV10", "starting_structure": "a calculated one from the Open Quantum Materials Database"}, "ground_state": {"method": "r²SCAN+rVV10", "program": "dft", "energy_above_hull_meV_per_atom": 48, "magnetic_order": "none"}, "notes_on_the_results": {"notes": ["The undoped crystal's own electrons and holes change the coefficient by 10 μV/K or more up to 10¹⁹ per cm³ at 300 K, up to 10²⁰ at 600 K and up to 10²⁰ at 900 K, and the second set's often at heavier doping and lower temperature too. Those values, of which some even have their sign reversed, hang on the gap, and on giving electrons and holes the same relaxation time. r²SCAN usually makes a gap too narrow. HSE06 gives these bands a gap of 0.32 eV.", "The bands have a gap of 0.17 eV, against a gap of 0.25 eV without spin–orbit coupling.", "Within 0.3 eV of their top, the valence bands have maxima at a point near k = (0.07, 0.08, 1.49) (6 valleys). Here k is in the reciprocal axes of the conventional cell. Valleys with a barrier of under 15 meV between them count as one.", "The remaining notes are on the crystal's structure and ground state.", "The crystal lies 48 meV per atom above another structure of this formula, one from the Materials Project in space group C2, whose strongest bonds, judged by their lengths, form chains.", "In r²SCAN+rVV10, a gap as narrow as this crystal's is often half the real one, or less."]}, "run_times": {"this_property": ["r²SCAN single point, 2 runs (3 atoms): 4 s (108 k-points) and 6 s (500 k-points) on 4 vCPUs (AMD EPYC).", "r²SCAN single point with band energies, 3 runs (3 atoms, 256 k-points): from 8 s (bands at 156 k-points) to 13 s (bands at 37 k-points) on 4 vCPUs, summing to 30 s.", "r²SCAN+SOC single point with band energies, 2 runs (3 atoms, 242 k-points): 10 s (bands at 8 k-points) and 16 s (bands at 58 k-points) on 4 vCPUs (AMD EPYC).", "r²SCAN+SOC single point with band energies, 2 runs (3 atoms, 242 k-points): 10 s (bands at 168 k-points) and 10 s (bands at 169 k-points) on 16 vCPUs (AMD EPYC).", "BoltzTraP2, band interpolation and Boltzmann transport (3 atoms, 4 bands, 367 irreducible k-points): 26 s on 4 vCPUs (AMD EPYC).", "BoltzTraP2, band interpolation and search for valleys (3 atoms, 4 bands, 367 irreducible k-points): 22 s on 4 vCPUs (AMD EPYC).", "Together these used 13 vCPU-minutes."]}}